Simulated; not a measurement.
{"formula": "Al2CS", "space_group": "I-42d", "property": "point defect", "of": {"defect": "Al vacancy"}, "method": {"name": "r²SCAN supercell at one k-point, searched from several starting structures in PBEsol, corrected for its size, and set against HSE06's band edges", "program": "VASP 6.6.1, with our DFT code for the band edges and the permittivity, and pydefect 0.10.1 for the correction", "known_error": "This sort of defect wasn't checked systematically, but donors' levels deeper than 0.1 eV were 0.4 eV from measured ones on average, and anion vacancies' 0.6 eV; formation energies were 0.5 eV off for Schottky and Frenkel pairs, nearly all in halides, and a like calculation of neutral oxygen vacancies was 0.8 eV off."}, "notes": ["Charges from +3 to −3 were calculated, in a supercell of 64 atoms whose images lie 10.0 Å apart. There, at one mean-value k-point, away from Γ, VASP relaxed 37 defect structures with PBEsol, and then, with r²SCAN, the best at each charge that the defect held. A relaxation stops, often at its first step in the second functional, once it is predicted to gain under 4 meV more in the first or 8 meV in the second, and that gain is counted. One that runs out of steps may have up to 50 meV left. The size correction (after Kumagai and Oba) uses a static permittivity of 8.9 to 10.4 by axis.", "Aligned by the mean electrostatic potential, HSE06's valence-band top lies 0.47 eV below r²SCAN's, and its conduction-band bottom 0.01 eV below r²SCAN's, whose gap is 2.07 eV with the supercell's settings. Unless it is said below, a deep level stays put while those edges move, so its depth changes by that edge's shift.", "At a charge of −1 or above, the vacancy's holes can bond the anions around it in many ways. So further starting structures brought those anions together, or moved one towards the empty site. The most promising new structures, if any, were also relaxed in r²SCAN, and count where it finds them clearly lower. A still lower one isn't ruled out.", "The remaining notes are on the crystal's structure and ground state.", "The gap in r²SCAN is typically 20 to 30% too narrow, by our tests."], "caution": "Some of these results are doubtful; see the notes after them.", "values": {"host_band_gap_eV": 2.52, "stable_charges": [3, 2, 1, -1], "further_charges_may_be_stable": true, "transition_levels": [{"charges": "+3/+2", "above_valence_band_eV": 0.43, "below_conduction_band_eV": 2.1}, {"charges": "+2/+1", "above_valence_band_eV": 1.01, "below_conduction_band_eV": 1.52}, {"charges": "+1/-1", "above_valence_band_eV": 1.2, "below_conduction_band_eV": 1.33}], "formation_energy_with_fermi_level_at_valence_band_top_eV": {"+3": 2.4, "+2": 2.82, "+1": 3.83, "0": 5.91, "-1": 6.22, "-2": 8.93, "-3": 12.17}, "formation_energy_with_fermi_level_in_mid_gap_eV": 4.96, "growth_for_these_energies": {"favours_the_defect": "most", "chemical_potentials_from_elements_at_0_K_eV": {"Al": -0.48}, "in_equilibrium_with": ["elemental C", "solid Al₄CS₄ from our own calculations"]}, "opposite_growth": {"chemical_potentials_from_elements_at_0_K_eV": {"Al": 0.0}, "in_equilibrium_with": ["elemental Al"], "adds_to_formation_energy_eV": 0.48}, "unpaired_electrons": {"+3": 0, "+2": 1, "+1": 0, "-1": 2}, "capture_of_a_carrier": {"charge_before": 2, "captures": "electron", "zero_phonon_line_eV": 1.52, "relaxation_energy_eV": 0.44, "mean_phonon_energy_meV": 61, "huang_rhys_factor": 7.3, "classical_barrier_to_nonradiative_capture_eV": 0.65, "emission_peak_if_radiative_eV": 1.07, "emission_width_at_300_K_eV": 0.42}}, "structure": {"cell": {"a": 5.015, "c": 9.68}, "sites": [["Al", "8d", 0.1762, 0.25, 0.125], ["C", "4a", 0, 0, 0], ["S", "4b", 0, 0, 0.5]], "relaxed_in": "r²SCAN", "starting_structure": "a calculated one from the Open Quantum Materials Database"}, "ground_state": {"method": "r²SCAN", "program": "our DFT code", "energy_above_hull_meV_per_atom": 0, "magnetic_order": "none"}, "notes_on_the_results": {"notes": ["The level (+1/−1) takes more than one electron at once (negative U), and there the charge 0 lies 0.88 eV higher.", "At a charge of −1, with two unpaired electrons and 77% of the atoms' spin on two C, its 2 nearest C (at first 1.95 Å away) move about 0.35 Å outwards, and its 2 nearest S (at first 2.38 Å away) move by under 0.05 Å on average. At a charge of +1, one S atom nearby moves 2.1 Å, into the empty site, and then has 2 C at 1.86 Å. At a charge of +2, with one unpaired electron and 51% of the atoms' spin on one S, one S atom nearby moves 2.2 Å, into the empty site, and then has 2 C at 1.79 Å. At a charge of +3, one S atom nearby moves 2.3 Å, into the empty site, and then has 2 C at 1.76 Å.", "At a charge of +2 the defect can capture an electron from the conduction-band bottom, which frees 1.52 eV. The atoms then move, by 1.5 amu^½ Å in mass-weighted distance, and give 0.44 eV to phonons, so the emission peaks at 1.07 eV. Of that relaxation, 0.12 eV is the correction for the cell's size, mostly for the ions' polarisation beyond it. The motion and its forces are only those within the cell. By the forces that set off that motion, the phonons' mean energy is 61 meV, and so the Huang–Rhys factor is 7.3. That makes the band 0.39 eV wide at half its height in the cold, and 0.42 eV at 300 K. The two states' parabolas cross 0.65 eV up, which is the classical barrier to capture without light. Any error in HSE06's gap passes into these energies. Stiff modes rule the phonons' mean energy, so the Huang–Rhys factor is a lower bound. In our tests in GaN, this method's emission peaks were 0.15 to 0.9 eV too low.", "With the Fermi level at the valence-band top, C on Al's site and a distant vacancy of C together cost 0.8 eV less, so there this vacancy may turn into such a pair.", "The size correction reaches 2.3 eV, so the energy at a charge of −3 is less sure. The level (+3/+2) lies inside r²SCAN's own valence band, and would leave the gap if it moved with that edge to HSE06's. Each charge's spin was chosen at a k-point that splits degenerate levels, and in PBEsol unless another came close there, so a higher one may be the true one. Only the nearest neighbours are listed, so longer bonds may be left out. HSE06 often makes so wide a gap too narrow, by a few tenths of an eV or, in the widest, by over 2 eV, so levels may lie further from one edge or both than is given, and one just inside the true gap may be missed. The edges' error also passes into the formation energies of charged states, and of those with a shallow or localised carrier."]}, "run_times": {"this_property": ["Our DFT code, r²SCAN single point (8 atoms, 75 k-points): 3 s on 4 vCPUs (AMD EPYC 9R45).", "Our DFT code, HSE06 single point with band energies (8 atoms, 75 k-points, bands at 2 k-points): 16 s on 16 vCPUs (Intel Xeon).", "Our DFT code, r²SCAN single point with band energies (8 atoms, 147 k-points, bands at 4 k-points): 3 s on 4 vCPUs (AMD EPYC 9R45).", "Our DFT code, r²SCAN DFPT Γ-point phonons, permittivity and Born charges with their ground state (8 atoms, 128 k-points, further k-points of its own for the field's response): 12 s on 16 vCPUs (Intel Xeon).", "pydefect, finite-size charge corrections, 47 runs: 2 to 4 s each on 4 vCPUs, summing to 2.0 min.", "Its runs, timed or not, include those on the perfect crystal, and any on an element, but not those behind its hull of competing phases."]}}